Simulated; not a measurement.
{"formula": "SrRhGa4Ge2", "space_group": "P4/mmm", "property": "electric field gradients and quadrupole couplings", "method": {"name": "r²SCAN", "program": "dft", "known_error": "In our tests on 74 crystals, 83 quadrupole couplings of various elements lay typically 10% from the measured ones, and within 25% four times in five, though small ones can be far off."}, "notes": ["The gradients are for atoms at rest. Vzz is the tensor's principal value of largest size. A coupling is the size of eQVzz/h, for the isotope's tabulated quadrupole moment Q (Stone, IAEA, INDC(NDS)-0833, 2021)."], "caution": "Some of these results are doubtful; see the notes after them.", "values": {"sites": {"Sr": {"Vzz_1e21_V_per_m2": 2.97, "asymmetry": 0.0, "isotope": "87Sr", "quadrupole_coupling_size_MHz": 21.9, "highest_NQR_line_MHz": 3.65}, "Rh": {"Vzz_1e21_V_per_m2": -2.58, "asymmetry": 0.0}, "Ga": {"Vzz_1e21_V_per_m2": 7.84, "asymmetry": 0.65, "Vzz_axis": "at right angles to c", "isotope": "69Ga", "quadrupole_coupling_size_MHz": 32.4, "highest_NQR_line_MHz": 17.3}, "Ge": {"Vzz_1e21_V_per_m2": 4.64, "asymmetry": 0.0, "isotope": "73Ge", "quadrupole_coupling_size_MHz": 22.0, "highest_NQR_line_MHz": 3.67}}}, "structure": {"cell": {"a": 4.308, "c": 8.326}, "sites": [["Sr", "1a", 0, 0, 0], ["Rh", "1b", 0, 0, 0.5], ["Ga", "4i", 0, 0.5, 0.3365], ["Ge", "2h", 0.5, 0.5, 0.1495]], "relaxed_in": "r²SCAN", "starting_structure": "a calculated one, made by putting other elements into a structure from the Materials Project or the Crystallography Open Database and relaxing it with the learned potential PET-OMat"}, "ground_state": {"method": "r²SCAN", "program": "dft", "energy_above_hull_meV_per_atom": 27, "magnetic_order": "none"}, "notes_on_the_results": {"notes": ["By Löwdin's projections, Ga's p orbital along the axis of Vzz holds 0.54 electrons, and the two across it 0.70 each on average. These counts move charge from anions to cations, so they compare only between sites with like neighbours, and to about 0.03 electron. In our tests an imbalance of under 0.2 electron followed the gradient poorly.", "At Sr, Rh and Ge, a coarser mesh of k-points may change the gradient by up to a quarter, or by 0.04 × 10²¹ V/m² where it is small."]}, "run_times": {"this_property": ["r²SCAN single point with electric field gradients (8 atoms, 2,560 k-points): 14 s on 16 vCPUs (AMD EPYC).", "r²SCAN single point with electric field gradients (8 atoms, 1,210 k-points): 16 s on 4 vCPUs (AMD EPYC).", "r²SCAN single point (8 atoms, 512 k-points): 15 s on 4 vCPUs (AMD EPYC).", "Together these used 5.8 vCPU-minutes."]}}